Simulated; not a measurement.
{"formula": "YPtZn", "space_group": "P-62m", "property": "plasma frequency and Fermi velocity", "method": {"name": "r²SCAN", "program": "The DFT code and BoltzTraP2 26.3.1", "known_error": "In our tests on 28 metals, its plasma frequencies missed the measured ones by 13% in the median and were mostly too high, most of all in the magnets Fe and FeSn, at 1.7 and 2.6 times the measured."}, "notes": ["BoltzTraP2 interpolated the bands from 629 irreducible k-points. The sums over the Fermi surface are at 300 K, without spin–orbit coupling. The plasma frequency is Drude's, unscreened. All electrons are taken to have one mean free path λ, which isn't calculated. Correlations that make electrons heavier are left out."], "caution": "The crystal's structure or ground state is in some doubt; see the notes after the results.", "structure": {"cell": {"a": 7.215, "c": 3.892}, "sites": [["Y", "3f", 0.4055, 0, 0], ["Pt", "1a", 0, 0, 0], ["Pt", "2d", "1/3", "2/3", 0.5], ["Zn", "3g", 0.7526, 0, 0.5]], "relaxed_in": "r²SCAN", "starting_structure": "a calculated one from the Open Quantum Materials Database"}, "values": {"plasma_frequency_eV": 3.79, "rms_fermi_velocity_1e5_m_per_s": 3.61, "resistivity_times_mean_free_path_1e-16_ohm_m2": 14.1, "lowest_plasma_frequency_eV": 3.14, "highest_plasma_frequency_eV": 4.83, "resistivity_times_mean_free_path_along_best_axis_1e-16_ohm_m2": 8.78, "resistivity_times_mean_free_path_along_worst_axis_1e-16_ohm_m2": 20.3}, "ground_state": {"method": "r²SCAN", "program": "dft", "energy_above_hull_meV_per_atom": 14, "magnetic_order": "none"}, "notes_on_the_results": {"notes": ["The plasma frequency is 3.14 eV in the ab plane and 4.83 along c, with a root mean square of 3.79. On their own k-mesh, these sums have 0.82 states per eV and atom at the Fermi level.", "The resistivity times λ is 20.3 × 10⁻¹⁶ Ω m² in the ab plane and 8.78 along c, with a harmonic mean of 14.1.", "The remaining notes are on the crystal's structure and ground state.", "The crystal lies 14 meV per atom above another structure of this formula, one built by analogy with a form of ErPtZn, in space group Pnma."]}, "run_times": {"this_property": ["r²SCAN single point with band energies, 2 runs (9 atoms, 360 k-points): 26 s (bands at 56 k-points) and 30 s (bands at 108 k-points) on 4 vCPUs (AMD EPYC).", "r²SCAN single point with band energies, 5 runs (9 atoms, 360 k-points): from 11 s (bands at 273 k-points) to 24 s (bands at 629 k-points) on 16 vCPUs (AMD EPYC), summing to 1.7 min.", "BoltzTraP2, band interpolation and Boltzmann transport, 4 runs (9 atoms, 6 bands): from 5 s (56 irreducible k-points) to 8 s (629 irreducible k-points) on 4 vCPUs (AMD EPYC), summing to 26 s.", "Together these used 33 vCPU-minutes."]}}